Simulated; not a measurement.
{"formula": "Na2BeB2O5", "space_group": "C2/c", "property": "elastic stiffness", "method": {"name": "r²SCAN, from the stresses under strains of about 1% with the atoms relaxed, at 0 K", "program": "dft", "known_error": "In our tests of r²SCAN on semiconductors and insulators without moments, the bulk modulus was typically 6% from the measured one (167 crystals), and the shear modulus 4%, mostly too high (57)."}, "notes": ["The constants are the independent ones, in Voigt's notation, with x along a and y in the plane of a and b.", "The first three moduli are a polycrystal's, as Hill's means of Reuss's and Voigt's bounds, and they give the sound speeds and the Debye temperature. The hydrostatic bulk modulus is a single crystal's, in the limit of zero pressure. The minimum conductivity is Cahill's estimate of what vibrations alone would carry in the same solid fully disordered, at high temperature, and isn't the crystal's.", "An elastically stable crystal can still have unstable vibrations.", "The remaining notes are on the crystal's structure and ground state.", "The gap in r²SCAN is typically 20 to 30% too narrow, by our tests."], "caution": "Some of these results are doubtful; see the notes after them.", "structure": {"cell": {"a": 5.782, "b": 8.143, "c": 8.868, "beta": 100.28}, "sites": [["Na", "8f", 0.0148, 0.1948, 0.0749], ["Be", "4e", 0, 0.7904, 0.25], ["B", "8f", 0.1652, 0.4928, 0.6768], ["O", "4e", 0, 0.4267, 0.25], ["O", "8f", 0.1559, 0.3277, 0.6588], ["O", "8f", 0.1697, 0.0888, 0.8722]], "relaxed_in": "r²SCAN", "starting_structure": "a measured one from the Crystallography Open Database"}, "values": {"bulk_modulus_GPa": 63.7, "shear_modulus_GPa": 33.8, "young_modulus_GPa": 86.1, "poisson_ratio": 0.27, "elastically_stable": true, "elastic_constants_GPa": {"C11": 148, "C12": 74.2, "C13": 41.7, "C22": 204, "C23": 34.3, "C33": 73.7, "C44": 21.5, "C55": 36.7, "C66": 61.8, "C15": -40.9, "C25": -3.7, "C35": -21.2, "C46": -20.5}, "density_g_per_cm3": 2.53, "hydrostatic_bulk_modulus_GPa": 46.7, "bulk_modulus_bounds_GPa": [46.7, 80.7], "shear_modulus_bounds_GPa": [25.2, 42.4], "universal_anisotropy_index": 4.1, "bulk_over_shear_modulus": 1.88, "young_moduli_along_x_y_z_GPa": [77.5, 149, 55.7], "linear_compressibilities_along_x_y_z_per_TPa": [7.11, 0.24, 14.1], "longitudinal_sound_speed_km_per_s": 6.55, "transverse_sound_speed_km_per_s": 3.65, "mean_sound_speed_km_per_s": 4.07, "debye_temperature_K": 557, "minimum_lattice_thermal_conductivity_W_per_m_K": 1.6}, "ground_state": {"method": "r²SCAN", "program": "dft", "energy_above_hull_meV_per_atom": 0, "magnetic_order": "none"}, "notes_on_the_results": {"notes": ["The crystal is so anisotropic that its polycrystal's moduli are only a rough guide."]}, "run_times": {"this_property": ["r²SCAN relaxation in a fixed cell for the elastic constants, 9 runs (20 atoms, 96 k-points): from 9 s (1 step) to 24 s (6 steps) on 16 vCPUs (AMD EPYC), summing to 2.4 min."]}}